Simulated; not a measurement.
{"formula": "Mn(C5H4N4)2(SCN)2·2H2O", "space_group": "P2_1/c", "property": "a calculation that gave no result", "of": {"calculation": "magnetocrystalline anisotropy", "settings": {"functional": "r2SCAN", "self-consistent": false}}, "method": {"name": "magnetocrystalline anisotropy, for the crystal as relaxed in r²SCAN+rVV10", "program": "dft"}, "notes": ["The remaining notes are on the crystal's structure and ground state.", "Without a U, the gap in r²SCAN+rVV10 of a compound with moments on an open d shell can be several times too narrow.", "r²SCAN+rVV10 can choose the wrong magnetic order, or give one to a crystal that really has none."], "caution": "The crystal's structure or ground state is in some doubt; see the notes after the results.", "structure": {"cell": {"a": 8.078, "b": 12.871, "c": 9.707, "beta": 121.21}, "sites": [["Mn", "2a", 0, 0, 0], ["C", "4e", 0.0973, 0.1457, 0.7821], ["C", "4e", 0.129, 0.5448, 0.8749], ["C", "4e", 0.1851, 0.6114, 0.1252], ["C", "4e", 0.3212, 0.6649, 0.5171], ["C", "4e", 0.3302, 0.5395, 0.1988], ["C", "4e", 0.3658, 0.0285, 0.6036], ["O", "4e", 0.2102, 0.1218, 0.148], ["N", "4e", 0.0116, 0.5664, 0.7186], ["N", "4e", 0.0601, 0.1766, 0.6382], ["N", "4e", 0.0845, 0.6118, 0.9626], ["N", "4e", 0.2354, 0.6004, 0.5412], ["N", "4e", 0.2673, 0.0268, 0.4438], ["H", "4e", 0.1586, 0.1923, 0.1352], ["H", "4e", 0.2119, 0.181, 0.8912], ["H", "4e", 0.1483, 0.6691, 0.1862], ["H", "4e", 0.2703, 0.1061, 0.2625], ["H", "4e", 0.419, 0.5368, 0.3286], ["H", "4e", 0.4807, 0.0855, 0.6619], ["S", "4e", 0.4372, 0.7528, 0.4805]], "relaxed_in": "r²SCAN+rVV10", "starting_structure": "a measured one from the Crystallography Open Database"}, "ground_state": {"method": "r²SCAN+rVV10", "program": "dft", "energy_above_hull_meV_per_atom": 224, "magnetic_order": "antiferromagnetic", "kind_of_order_is_decided_in_this_method": false}, "notes_on_the_results": {"notes": ["The anisotropy is not settled, since second variation comes out unstable, and self-consistent runs alone aren't made for an order of so low a symmetry. The finest k-mesh has 12 points, with a smearing of 0.05 eV. An unstable response may be the method's fault, or the calculated collinear order may be no minimum.", "The remaining notes are on the crystal's structure and ground state.", "Its volume ends 7% smaller and its cell's a ends 7% shorter than in the measured structure from which it began. The calculation leaves out thermal and zero-point expansion.", "The magnetic order is undecided, since the lowest states are too close to rank with confidence. The spins lie 8.1 Å or more apart and hardly couple, so they would be paramagnetic at all but the lowest temperatures."]}, "run_times": {"this_calculation": ["r²SCAN single point with force-theorem magnetic anisotropy, stopped by an error, 3 runs (78 atoms, 12 k-points, spin-polarised): 3.9 to 5.9 min each on 16 vCPUs (Intel Xeon), summing to 14 min.", "r²SCAN single point (78 atoms, 12 k-points, spin-polarised): 67 s on 16 vCPUs (Intel Xeon).", "pymatgen, Ewald sums of magnetic dipoles: 1 s on 4 vCPUs (AMD EPYC).", "Together these used 4.1 vCPU-hours."]}}